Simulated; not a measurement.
{"formula": "Na3InF6", "space_group": "R-3", "property": "band gap", "method": {"name": "HSE06, without phonons or spin–orbit coupling, but for the values that name the coupling", "program": "dft"}, "notes": ["Coordinates of k are in the reciprocal axes of the conventional cell."], "caution": "The crystal's structure or ground state is in some doubt; see the notes after the results.", "values": {"band_gap_eV": 7.58, "gap_type": "indirect", "valence_top_at": "zone-boundary point k = (0.5, 0, 0.5)", "conduction_bottom_at": "Γ", "least_direct_gap_eV": 7.64, "least_direct_gap_at": "Γ", "band_gap_with_spin_orbit_eV": 7.58}, "structure": {"cell": {"a": 5.727, "c": 14.826}, "sites": [["Na", "3a", 0, 0, 0], ["Na", "6c", 0, 0, 0.2885], ["In", "3b", 0, 0, 0.5], ["F", "18f", 0.0352, 0.3956, 0.2536]], "relaxed_in": "r²SCAN", "starting_structure": "a calculated one from the Open Quantum Materials Database"}, "ground_state": {"method": "r²SCAN", "program": "dft", "energy_above_hull_meV_per_atom": 9, "band_gap_eV": 6.23, "magnetic_order": "none"}, "notes_on_the_results": {"notes": ["Spin–orbit coupling doesn't change the gap in r²SCAN on this structure, and so is taken not to change HSE06's.", "The remaining notes are on the crystal's structure and ground state.", "The crystal lies 9 meV per atom above another structure of this formula, one from the Materials Project in space group P2_1/c."], "on_the_method": {"known_error": "In our tests on 19 halides to which it gave over 6 eV, HSE06 was 2 eV narrower than the measured gap on average."}}, "run_times": {"this_property": ["HSE06 single point with band energies (10 atoms, 50 k-points, bands at 3 k-points): 10 s on 16 vCPUs (Intel Xeon).", "r²SCAN+SOC single point with band energies (10 atoms, 4×4×4 k-mesh, with a search for the band edges over many further k-points): 3 s on 16 vCPUs (AMD EPYC).", "Together these used 3.5 vCPU-minutes.", "Of these, the runs added for a study of the band edges with spin–orbit coupling (methods run: r²SCAN+SOC) used 48 vCPU-seconds.", "A calculation may also rest on runs that weren't added for it."]}}